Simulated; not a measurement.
{"material": "amorphous B₀.₅Be₀.₅O₀.₉₁N₀.₂₃ on 4H-SiC", "family": "amorphous insulators on GaN and silicon carbide", "design": {"channel": "4H-SiC", "host": "B", "guest": "Be", "share": 0.5, "nitrogen": 0.2}, "what": "one periodic stack of amorphous B₀.₅Be₀.₅O₀.₉₁N₀.₂₃ and 4H-SiC(0001), with two interfaces", "formula": "Be32B32C120H24N16O68Si120", "method": "Quenched from the melt with the learned potential PET-MAD, and partly relaxed in r²SCAN with the channel's inner planes held. The barriers use this stack's line-up, HSE06 edges for the channel, and dielectric-dependent PBE0 edges for the vibrating glass. The channel is two mirrored halves, whose backs are capped with hydrogen and face each other across a gap.", "check_against_measurements": {"summary": "Barriers for holes were compared with 18 photoemission values from three groups, mostly of simple oxides on GaN. A change of insulator within one group's values was 0.63 eV off, against 1.03 eV for predicting no change, but among the metal oxides alone it was hardly better than predicting no change. Barriers for electrons failed the same check (1.6 eV off, no better than no change), and oxynitrides, the interface's own dipole and the other properties are unchecked.", "properties": {"barrier for holes": {"bar": "missed, with an error in a change of 0.63 eV, where 0.5 was allowed and predicting no change gives 1.03", "least_change_taken_as_resolved": "0.65 eV"}}, "failed": {"barrier for electrons": "an error in a change of 1.63 eV, against a bar of 0.50 and 1.60 for predicting no change"}}, "known_limit": "Against 12 measured cases on GaN and SiC, ten of this method's conduction edges were within about 0.8 eV, as often high as low. MgO's was about 3 eV too low, and that of an oxide of Al and Ti 1.5 eV too high. So a change in the barrier for electrons between insulators was no better than predicting none.", "caveats": ["By our own rule, a cell is partly crystallised if its cations' strongest Bragg peak is over half a perfect crystal's. Glassy ones have 0.15 to 0.4 of it, and some lie between.", "The hybrid's gaps of these glasses can miss those of real films by about 2 eV either way. Silica's is 9.9 eV against a measured 8.9 (Afanas'ev and Stesmans, 2000), and MgO's barriers on GaN are 2.3 eV for holes and 0.1 for electrons, against a measured 1.2 and 2.8 (Supardan and colleagues, 2019)."], "quench_ps": 14.4, "partly_crystallised": false, "strongest_bragg_peak_of_the_cations": 0.141, "barriers_ev": {"electrons": 2.233, "holes": 2.255}, "r2scan_gap_at_one_k_point_ev": 2.316, "largest_force_left_ev_angstrom": 0.132, "structure_from_learned_potential": {"lattice_angstrom": [[9.228, 5.328, 0.0], [-9.228, 5.328, 0.0], [0.0, 0.0, 45.55]], "sites_fractional": [["Si", 0.0074, 0.5088, 0.601], ["Si", 0.1712, 0.8386, 0.6022], ["Si", 0.9913, 0.9977, 0.6019], ["Si", 0.1675, 0.3349, 0.6023], ["Si", 0.3352, 0.6725, 0.6023], ["Si", 0.3339, 0.1737, 0.6009], ["Si", 0.501, 0.5037, 0.6009], ["Si", 0.6688, 0.8406, 0.6], ["Si", 0.4944, 0.0016, 0.6007], ["Si", 0.6649, 0.3351, 0.6007], ["Si", 0.8291, 0.6677, 0.6025], ["Si", 0.8361, 0.1769, 0.6007], ["C", 0.171, 0.6725, 0.587], ["C", 0.333, 0.0062, 0.5872], ["C", 0.1612, 0.1654, 0.5884], ["C", 0.3335, 0.5036, 0.5887], ["C", 0.5006, 0.8371, 0.588], ["C", 0.5017, 0.3387, 0.5866], ["C", 0.6659, 0.6718, 0.5876], ["C", 0.8325, 0.0068, 0.5871], ["C", 0.6644, 0.1676, 0.5882], ["C", 0.8349, 0.5024, 0.5887], ["C", 0.9989, 0.8339, 0.5894], ["C", 0.004, 0.3397, 0.5878], ["Si", 0.1676, 0.6677, 0.5461], ["Si", 0.333, 0.001, 0.5461], ["Si", 0.1652, 0.1659, 0.5467], ["Si", 0.333, 0.5006, 0.5467], ["Si", 0.4997, 0.8336, 0.5462], ["Si", 0.5004, 0.3343, 0.5459], ["Si", 0.6664, 0.6673, 0.5462], ["Si", 0.8334, 0.0014, 0.5459], ["Si", 0.6659, 0.1665, 0.5462], ["Si", 0.8337, 0.5007, 0.5466], ["Si", 1.0, 0.8333, 0.5471], ["Si", 0.0012, 0.3346, 0.5463], ["C", 0.1667, 0.5, 0.5327], ["C", 0.3333, 0.8333, 0.5327], ["C", 0.1667, 1.0, 0.5327], ["C", 0.3333, 0.3333, 0.5327], ["C", 0.5, 0.6667, 0.5327], ["C", 0.5, 0.1667, 0.5327], ["C", 0.6667, 0.5, 0.5327], ["C", 0.8333, 0.8333, 0.5327], ["C", 0.6667, 1.0, 0.5327], ["C", 0.8333, 0.3333, 0.5327], ["C", 0.0, 0.6667, 0.5327], ["C", 0.0, 0.1667, 0.5327], ["Si", 0.1667, 0.5, 0.4911], ["Si", 0.3333, 0.8333, 0.4911], ["Si", 0.1667, 1.0, 0.4911], ["Si", 0.3333, 0.3333, 0.4911], ["Si", 0.5, 0.6667, 0.4911], ["Si", 0.5, 0.1667, 0.4911], ["Si", 0.6667, 0.5, 0.4911], ["Si", 0.8333, 0.8333, 0.4911], ["Si", 0.6667, 1.0, 0.4911], ["Si", 0.8333, 0.3333, 0.4911], ["Si", 0.0, 0.6667, 0.4911], ["Si", 0.0, 0.1667, 0.4911], ["C", 0.1667, 0.6667, 0.4772], ["C", 0.3333, 0.0, 0.4772], ["C", 0.1667, 0.1667, 0.4772], ["C", 0.3333, 0.5, 0.4772], ["C", 0.5, 0.8333, 0.4772], ["C", 0.5, 0.3333, 0.4772], ["C", 0.6667, 0.6667, 0.4772], ["C", 0.8333, 0.0, 0.4772], ["C", 0.6667, 0.1667, 0.4772], ["C", 0.8333, 0.5, 0.4772], ["C", 0.0, 0.8333, 0.4772], ["C", 0.0, 0.3333, 0.4772], ["Si", 0.1667, 0.6667, 0.4358], ["Si", 0.3333, 0.0, 0.4358], ["Si", 0.1667, 0.1667, 0.4358], ["Si", 0.3333, 0.5, 0.4358], ["Si", 0.5, 0.8333, 0.4358], ["Si", 0.5, 0.3333, 0.4358], ["Si", 0.6667, 0.6667, 0.4358], ["Si", 0.8333, 0.0, 0.4358], ["Si", 0.6667, 0.1667, 0.4358], ["Si", 0.8333, 0.5, 0.4358], ["Si", 0.0, 0.8333, 0.4358], ["Si", 0.0, 0.3333, 0.4358], ["C", 1.0, 0.5, 0.4221], ["C", 0.1667, 0.8333, 0.4221], ["C", 0.0, 0.0, 0.4221], ["C", 0.1667, 0.3333, 0.4221], ["C", 0.3333, 0.6667, 0.4221], ["C", 0.3333, 0.1667, 0.4221], ["C", 0.5, 0.5, 0.4221], ["C", 0.6667, 0.8333, 0.4221], ["C", 0.5, 1.0, 0.4221], ["C", 0.6667, 0.3333, 0.4221], ["C", 0.8333, 0.6667, 0.4221], ["C", 0.8333, 0.1667, 0.4221], ["Si", 1.0, 0.5, 0.3805], ["Si", 0.1667, 0.8333, 0.3805], ["Si", 0.0, 0.0, 0.3805], ["Si", 0.1667, 0.3333, 0.3805], ["Si", 0.3333, 0.6667, 0.3805], ["Si", 0.3333, 0.1667, 0.3805], ["Si", 0.5, 0.5, 0.3805], ["Si", 0.6667, 0.8333, 0.3805], ["Si", 0.5, 1.0, 0.3805], ["Si", 0.6667, 0.3333, 0.3805], ["Si", 0.8333, 0.6667, 0.3805], ["Si", 0.8333, 0.1667, 0.3805], ["C", 0.1667, 0.6667, 0.3667], ["C", 0.3333, 0.0, 0.3667], ["C", 0.1667, 0.1667, 0.3667], ["C", 0.3333, 0.5, 0.3667], ["C", 0.5, 0.8333, 0.3667], ["C", 0.5, 0.3333, 0.3667], ["C", 0.6667, 0.6667, 0.3667], ["C", 0.8333, 0.0, 0.3667], ["C", 0.6667, 0.1667, 0.3667], ["C", 0.8333, 0.5, 0.3667], ["C", 0.0, 0.8333, 0.3667], ["C", 0.0, 0.3333, 0.3667], ["H", 0.1667, 0.6667, 0.3432], ["H", 0.3333, 0.0, 0.3432], ["H", 0.1667, 0.1667, 0.3432], ["H", 0.3333, 0.5, 0.3432], ["H", 0.5, 0.8333, 0.3432], ["H", 0.5, 0.3333, 0.3432], ["H", 0.6667, 0.6667, 0.3432], ["H", 0.8333, 0.0, 0.3432], ["H", 0.6667, 0.1667, 0.3432], ["H", 0.8333, 0.5, 0.3432], ["H", 0.0, 0.8333, 0.3432], ["H", 0.0, 0.3333, 0.3432], ["Si", 0.9963, 0.4983, 0.0004], ["Si", 0.1707, 0.8406, 0.9998], ["Si", 0.0018, 0.0005, 0.001], ["Si", 0.1653, 0.337, 0.0008], ["Si", 0.3272, 0.6598, 0.9992], ["Si", 0.3322, 0.172, 0.0001], ["Si", 0.5023, 0.4983, 0.9995], ["Si", 0.6654, 0.833, 0.9996], ["Si", 0.4946, 0.0031, 0.9993], ["Si", 0.6696, 0.3302, 0.0004], ["Si", 0.8397, 0.6706, 0.9999], ["Si", 0.8255, 0.1577, 0.9993], ["C", 0.165, 0.668, 0.0129], ["C", 0.3325, 0.0044, 0.0141], ["C", 0.1659, 0.1704, 0.0139], ["C", 0.3348, 0.4999, 0.014], ["C", 0.4944, 0.8321, 0.0117], ["C", 0.5022, 0.3324, 0.0137], ["C", 0.6681, 0.6666, 0.0126], ["C", 0.8337, 0.9984, 0.014], ["C", 0.664, 0.1626, 0.0143], ["C", 0.8314, 0.5002, 0.014], ["C", 0.003, 0.8355, 0.0145], ["C", 0.9948, 0.3295, 0.0133], ["Si", 0.1665, 0.6672, 0.0549], ["Si", 0.3334, 0.0009, 0.0554], ["Si", 0.1666, 0.1676, 0.0554], ["Si", 0.3339, 0.5002, 0.0553], ["Si", 0.4986, 0.8331, 0.0545], ["Si", 0.5005, 0.333, 0.0552], ["Si", 0.6669, 0.6665, 0.0548], ["Si", 0.8336, 0.0, 0.0553], ["Si", 0.6661, 0.1657, 0.0554], ["Si", 0.8327, 0.5001, 0.0554], ["Si", 0.0005, 0.8335, 0.0556], ["Si", 0.9986, 0.3321, 0.0551], ["C", 0.1667, 0.5, 0.069], ["C", 0.3333, 0.8333, 0.069], ["C", 0.1667, 1.0, 0.069], ["C", 0.3333, 0.3333, 0.069], ["C", 0.5, 0.6667, 0.069], ["C", 0.5, 0.1667, 0.069], ["C", 0.6667, 0.5, 0.069], ["C", 0.8333, 0.8333, 0.069], ["C", 0.6667, 1.0, 0.069], ["C", 0.8333, 0.3333, 0.069], ["C", 0.0, 0.6667, 0.069], ["C", 0.0, 0.1667, 0.069], ["Si", 0.1667, 0.5, 0.1106], ["Si", 0.3333, 0.8333, 0.1106], ["Si", 0.1667, 1.0, 0.1106], ["Si", 0.3333, 0.3333, 0.1106], ["Si", 0.5, 0.6667, 0.1106], ["Si", 0.5, 0.1667, 0.1106], ["Si", 0.6667, 0.5, 0.1106], ["Si", 0.8333, 0.8333, 0.1106], ["Si", 0.6667, 1.0, 0.1106], ["Si", 0.8333, 0.3333, 0.1106], ["Si", 0.0, 0.6667, 0.1106], ["Si", 0.0, 0.1667, 0.1106], ["C", 0.1667, 0.6667, 0.1244], ["C", 0.3333, 0.0, 0.1244], ["C", 0.1667, 0.1667, 0.1244], ["C", 0.3333, 0.5, 0.1244], ["C", 0.5, 0.8333, 0.1244], ["C", 0.5, 0.3333, 0.1244], ["C", 0.6667, 0.6667, 0.1244], ["C", 0.8333, 0.0, 0.1244], ["C", 0.6667, 0.1667, 0.1244], ["C", 0.8333, 0.5, 0.1244], ["C", 0.0, 0.8333, 0.1244], ["C", 0.0, 0.3333, 0.1244], ["Si", 0.1667, 0.6667, 0.1658], ["Si", 0.3333, 0.0, 0.1658], ["Si", 0.1667, 0.1667, 0.1658], ["Si", 0.3333, 0.5, 0.1658], ["Si", 0.5, 0.8333, 0.1658], ["Si", 0.5, 0.3333, 0.1658], ["Si", 0.6667, 0.6667, 0.1658], ["Si", 0.8333, 0.0, 0.1658], ["Si", 0.6667, 0.1667, 0.1658], ["Si", 0.8333, 0.5, 0.1658], ["Si", 0.0, 0.8333, 0.1658], ["Si", 0.0, 0.3333, 0.1658], ["C", 1.0, 0.5, 0.1795], ["C", 0.1667, 0.8333, 0.1795], ["C", 0.0, 0.0, 0.1795], ["C", 0.1667, 0.3333, 0.1795], ["C", 0.3333, 0.6667, 0.1795], ["C", 0.3333, 0.1667, 0.1795], ["C", 0.5, 0.5, 0.1795], ["C", 0.6667, 0.8333, 0.1795], ["C", 0.5, 1.0, 0.1795], ["C", 0.6667, 0.3333, 0.1795], ["C", 0.8333, 0.6667, 0.1795], ["C", 0.8333, 0.1667, 0.1795], ["Si", 1.0, 0.5, 0.2211], ["Si", 0.1667, 0.8333, 0.2211], ["Si", 0.0, 0.0, 0.2211], ["Si", 0.1667, 0.3333, 0.2211], ["Si", 0.3333, 0.6667, 0.2211], ["Si", 0.3333, 0.1667, 0.2211], ["Si", 0.5, 0.5, 0.2211], ["Si", 0.6667, 0.8333, 0.2211], ["Si", 0.5, 1.0, 0.2211], ["Si", 0.6667, 0.3333, 0.2211], ["Si", 0.8333, 0.6667, 0.2211], ["Si", 0.8333, 0.1667, 0.2211], ["C", 0.1667, 0.6667, 0.235], ["C", 0.3333, 0.0, 0.235], ["C", 0.1667, 0.1667, 0.235], ["C", 0.3333, 0.5, 0.235], ["C", 0.5, 0.8333, 0.235], ["C", 0.5, 0.3333, 0.235], ["C", 0.6667, 0.6667, 0.235], ["C", 0.8333, 0.0, 0.235], ["C", 0.6667, 0.1667, 0.235], ["C", 0.8333, 0.5, 0.235], ["C", 0.0, 0.8333, 0.235], ["C", 0.0, 0.3333, 0.235], ["H", 0.1667, 0.6667, 0.2584], ["H", 0.3333, 0.0, 0.2584], ["H", 0.1667, 0.1667, 0.2584], ["H", 0.3333, 0.5, 0.2584], ["H", 0.5, 0.8333, 0.2584], ["H", 0.5, 0.3333, 0.2584], ["H", 0.6667, 0.6667, 0.2584], ["H", 0.8333, 0.0, 0.2584], ["H", 0.6667, 0.1667, 0.2584], ["H", 0.8333, 0.5, 0.2584], ["H", 0.0, 0.8333, 0.2584], ["H", 0.0, 0.3333, 0.2584], ["Be", 0.4134, 0.6756, 0.7406], ["Be", 0.6501, 0.1482, 0.9507], ["O", 0.5284, 0.0827, 0.7113], ["Be", 0.1626, 0.0839, 0.837], ["O", 0.712, 0.1097, 0.6778], ["O", 0.5256, 0.874, 0.6849], ["N", 0.3247, 0.1799, 0.9614], ["O", 0.0784, 0.152, 0.8221], ["Be", 0.1995, 0.0035, 0.7805], ["O", 0.0043, 0.163, 0.6836], ["Be", 0.7786, 0.9768, 0.9476], ["B", 0.0186, 0.7173, 0.8956], ["Be", 0.1424, 0.2673, 0.6686], ["O", 0.8807, 0.6892, 0.9646], ["O", 0.3944, 0.1986, 0.712], ["O", 0.8146, 0.9147, 0.9187], ["N", 0.3157, 0.9658, 0.7662], ["O", 0.2956, 0.5414, 0.7557], ["O", 0.8314, 0.4937, 0.9203], ["N", 0.5449, 0.6866, 0.7206], ["B", 0.6849, 0.772, 0.9162], ["B", 0.6658, 0.6924, 0.819], ["Be", 0.4216, 0.4398, 0.8145], ["B", 0.5867, 0.3091, 0.811], ["O", 0.2983, 0.8678, 0.8398], ["O", 0.6927, 0.316, 0.9643], ["O", 0.3057, 0.362, 0.7883], ["N", 0.6748, 0.6359, 0.9216], ["B", 0.6081, 0.0201, 0.6991], ["B", 0.9351, 0.0359, 0.697], ["O", 0.6215, 0.0052, 0.8348], ["Be", 0.63, 0.8418, 0.7052], ["B", 0.4191, 0.3243, 0.949], ["O", 0.345, 0.6967, 0.639], ["Be", 0.2555, 0.3054, 0.863], ["O", 0.8368, 0.9903, 0.8376], ["Be", 0.5857, 0.9736, 0.751], ["Be", 0.1463, 0.2145, 0.7898], ["Be", 0.9714, 0.9427, 0.9121], ["Be", 0.0272, 0.8238, 0.95], ["N", 0.9668, 0.6091, 0.7292], ["Be", 0.3364, 0.0293, 0.9481], ["Be", 0.1839, 0.688, 0.6514], ["Be", 0.362, 0.3374, 0.6495], ["Be", 0.4653, 0.7821, 0.8884], ["O", 0.7972, 0.655, 0.6375], ["O", 0.0161, 0.0002, 0.9649], ["Be", 0.6394, 0.5049, 0.7761], ["Be", 0.4879, 0.8411, 0.6528], ["B", 0.5772, 0.5916, 0.7305], ["Be", 0.2837, 0.7938, 0.8711], ["Be", 0.705, 0.1391, 0.8085], ["B", 0.4192, 0.2011, 0.853], ["O", 0.1845, 0.874, 0.9634], ["O", 0.1054, 0.6274, 0.6849], ["O", 0.1563, 0.7287, 0.8947], ["O", 0.6712, 0.4651, 0.6781], ["B", 0.9286, 0.1144, 0.8225], ["O", 0.6729, 0.8441, 0.9648], ["O", 0.9219, 0.6073, 0.8757], ["B", 0.666, 0.2639, 0.8567], ["B", 0.1989, 0.4884, 0.9512], ["O", 0.8047, 0.7325, 0.8228], ["O", 0.6073, 0.3531, 0.7842], ["O", 0.986, 0.4876, 0.965], ["O", 0.3357, 0.015, 0.6771], ["O", 0.2002, 0.2253, 0.7278], ["O", 0.5709, 0.7782, 0.906], ["O", 0.187, 0.3363, 0.6379], ["O", 0.6782, 0.9871, 0.724], ["N", 0.1269, 0.094, 0.9121], ["O", 0.2985, 0.3165, 0.6819], ["B", 0.813, 0.9165, 0.6521], ["N", 0.8798, 0.194, 0.8064], ["B", 0.4228, 0.0999, 0.6993], ["O", 0.501, 0.4917, 0.6376], ["O", 0.8118, 0.916, 0.6828], ["O", 0.6081, 0.7762, 0.8301], ["O", 0.8529, 0.2079, 0.6362], ["O", 0.4867, 0.032, 0.9631], ["B", 0.3014, 0.2469, 0.7068], ["O", 0.4694, 0.9808, 0.6376], ["O", 0.2155, 0.797, 0.7236], ["O", 0.8308, 0.6195, 0.7751], ["B", 0.7758, 0.2364, 0.9014], ["N", 0.5913, 0.0709, 0.7799], ["O", 0.4431, 0.9118, 0.8827], ["O", 0.9016, 0.2489, 0.9092], ["N", 0.0261, 0.4683, 0.8021], ["O", 0.9419, 0.9741, 0.6374], ["O", 0.3434, 0.1968, 0.6357], ["Be", 0.063, 0.331, 0.9031], ["O", 0.6887, 0.287, 0.8262], ["B", 0.095, 0.6763, 0.7128], ["O", 0.0871, 0.3153, 0.774], ["O", 0.1121, 0.073, 0.7687], ["Be", 0.1522, 0.1123, 0.9465], ["B", 0.0513, 0.5936, 0.8088], ["Be", 0.9805, 0.504, 0.6678], ["B", 0.0939, 0.0998, 0.7395], ["B", 0.456, 0.0338, 0.7762], ["O", 0.5739, 0.5691, 0.8026], ["Be", 0.279, 0.5031, 0.8631], ["O", 0.314, 0.651, 0.8764], ["N", 0.517, 0.1573, 0.864], ["Be", 0.479, 0.9867, 0.8509], ["N", 0.9794, 0.7921, 0.9151], ["N", 0.4913, 0.4674, 0.9626], ["O", 0.1651, 0.3565, 0.9642], ["Be", 0.1998, 0.6138, 0.9022], ["B", 0.2474, 0.1015, 0.898], ["O", 0.156, 0.356, 0.876], ["N", 0.7768, 0.3347, 0.8777], ["N", 0.278, 0.1594, 0.8655], ["Be", 0.6545, 0.5517, 0.653], ["O", 0.7871, 0.1233, 0.9633], ["Be", 0.8423, 0.4309, 0.9498], ["B", 0.241, 0.4239, 0.7714], ["Be", 0.9008, 0.6995, 0.8054], ["O", 0.3573, 0.4452, 0.8445], ["O", 0.4681, 0.3676, 0.92], ["O", 0.0411, 0.5372, 0.6366], ["O", 0.158, 0.4838, 0.9222], ["O", 0.2929, 0.6217, 0.9635], ["B", 0.7981, 0.2204, 0.6621], ["B", 0.186, 0.8561, 0.8232], ["B", 0.6884, 0.9224, 0.835], ["O", 0.3422, 0.06, 0.9116], ["O", 0.6771, 0.8577, 0.6375], ["B", 0.8982, 0.6119, 0.7519], ["O", 0.6025, 0.5013, 0.7426], ["B", 0.5556, 0.5118, 0.9328], ["O", 0.8301, 0.3636, 0.6728], ["B", 0.3296, 0.9525, 0.6513], ["B", 0.7128, 0.3867, 0.6634], ["Be", 0.487, 0.073, 0.8971], ["O", 0.4232, 0.8261, 0.748], ["B", 0.9904, 0.3283, 0.7943], ["O", 0.9732, 0.0046, 0.7241], ["B", 0.8404, 0.4795, 0.8902], ["Be", 0.8275, 0.6491, 0.9294], ["N", 0.0645, 0.7266, 0.8129], ["O", 0.1873, 0.9853, 0.8153], ["B", 0.3112, 0.8564, 0.7458], ["N", 0.198, 0.8423, 0.6391], ["O", 0.6443, 0.1439, 0.9153], ["O", 0.6592, 0.3241, 0.6365], ["O", 0.4611, 0.285, 0.8268]]}, "structure_after_r2scan": {"lattice_angstrom": [[9.228, 5.328, 0.0], [-9.228, 5.328, 0.0], [0.0, 0.0, 45.55]], "sites_fractional": [["Si", 0.0063, 0.5063, 0.6009], ["Si", 0.1706, 0.8363, 0.6024], ["Si", 0.9934, 0.9967, 0.6016], ["Si", 0.168, 0.3327, 0.6027], ["Si", 0.3346, 0.6695, 0.6025], ["Si", 0.3346, 0.1714, 0.6013], ["Si", 0.5021, 0.5017, 0.6011], ["Si", 0.6711, 0.8384, 0.6003], ["Si", 0.495, 0.9995, 0.601], ["Si", 0.6657, 0.3329, 0.6009], ["Si", 0.8299, 0.6662, 0.6024], ["Si", 0.8367, 0.1742, 0.6008], ["C", 0.1704, 0.6703, 0.5871], ["C", 0.3336, 0.0042, 0.5874], ["C", 0.1629, 0.1644, 0.5884], ["C", 0.334, 0.5016, 0.589], ["C", 0.5016, 0.8352, 0.5885], ["C", 0.5024, 0.3366, 0.5869], ["C", 0.6662, 0.6696, 0.5875], ["C", 0.8337, 0.0055, 0.587], ["C", 0.6649, 0.1656, 0.5883], ["C", 0.8347, 0.5006, 0.5886], ["C", 0.9995, 0.8324, 0.5891], ["C", 0.0043, 0.3378, 0.588], ["Si", 0.1675, 0.6673, 0.5463], ["Si", 0.3331, 0.0008, 0.5463], ["Si", 0.1654, 0.1657, 0.5467], ["Si", 0.3331, 0.5003, 0.5468], ["Si", 0.5, 0.8333, 0.5464], ["Si", 0.5005, 0.3339, 0.5461], ["Si", 0.6663, 0.6668, 0.5462], ["Si", 0.8335, 0.0012, 0.546], ["Si", 0.6658, 0.166, 0.5464], ["Si", 0.8336, 0.5003, 0.5467], ["Si", 0.0001, 0.8329, 0.547], ["Si", 0.0014, 0.3342, 0.5464], ["C", 0.1667, 0.5, 0.5327], ["C", 0.3333, 0.8333, 0.5327], ["C", 0.1667, 1.0, 0.5327], ["C", 0.3333, 0.3333, 0.5327], ["C", 0.5, 0.6667, 0.5327], ["C", 0.5, 0.1667, 0.5327], ["C", 0.6667, 0.5, 0.5327], ["C", 0.8333, 0.8333, 0.5327], ["C", 0.6667, 1.0, 0.5327], ["C", 0.8333, 0.3333, 0.5327], ["C", 0.0, 0.6667, 0.5327], ["C", 0.0, 0.1667, 0.5327], ["Si", 0.1667, 0.5, 0.4911], ["Si", 0.3333, 0.8333, 0.4911], ["Si", 0.1667, 1.0, 0.4911], ["Si", 0.3333, 0.3333, 0.4911], ["Si", 0.5, 0.6667, 0.4911], ["Si", 0.5, 0.1667, 0.4911], ["Si", 0.6667, 0.5, 0.4911], ["Si", 0.8333, 0.8333, 0.4911], ["Si", 0.6667, 1.0, 0.4911], ["Si", 0.8333, 0.3333, 0.4911], ["Si", 0.0, 0.6667, 0.4911], ["Si", 0.0, 0.1667, 0.4911], ["C", 0.1667, 0.6667, 0.4772], ["C", 0.3333, 0.0, 0.4772], ["C", 0.1667, 0.1667, 0.4772], ["C", 0.3333, 0.5, 0.4772], ["C", 0.5, 0.8333, 0.4772], ["C", 0.5, 0.3333, 0.4772], ["C", 0.6667, 0.6667, 0.4772], ["C", 0.8333, 0.0, 0.4772], ["C", 0.6667, 0.1667, 0.4772], ["C", 0.8333, 0.5, 0.4772], ["C", 0.0, 0.8333, 0.4772], ["C", 0.0, 0.3333, 0.4772], ["Si", 0.1667, 0.6667, 0.4358], ["Si", 0.3333, 0.0, 0.4358], ["Si", 0.1667, 0.1667, 0.4358], ["Si", 0.3333, 0.5, 0.4358], ["Si", 0.5, 0.8333, 0.4358], ["Si", 0.5, 0.3333, 0.4358], ["Si", 0.6667, 0.6667, 0.4358], ["Si", 0.8333, 0.0, 0.4358], ["Si", 0.6667, 0.1667, 0.4358], ["Si", 0.8333, 0.5, 0.4358], ["Si", 0.0, 0.8333, 0.4358], ["Si", 0.0, 0.3333, 0.4358], ["C", 1.0, 0.5, 0.4221], ["C", 0.1667, 0.8333, 0.4221], ["C", 0.0, 0.0, 0.4221], ["C", 0.1667, 0.3333, 0.4221], ["C", 0.3333, 0.6667, 0.4221], ["C", 0.3333, 0.1667, 0.4221], ["C", 0.5, 0.5, 0.4221], ["C", 0.6667, 0.8333, 0.4221], ["C", 0.5, 1.0, 0.4221], ["C", 0.6667, 0.3333, 0.4221], ["C", 0.8333, 0.6667, 0.4221], ["C", 0.8333, 0.1667, 0.4221], ["Si", 1.0, 0.5, 0.3805], ["Si", 0.1667, 0.8333, 0.3805], ["Si", 0.0, 0.0, 0.3805], ["Si", 0.1667, 0.3333, 0.3805], ["Si", 0.3333, 0.6667, 0.3805], ["Si", 0.3333, 0.1667, 0.3805], ["Si", 0.5, 0.5, 0.3805], ["Si", 0.6667, 0.8333, 0.3805], ["Si", 0.5, 1.0, 0.3805], ["Si", 0.6667, 0.3333, 0.3805], ["Si", 0.8333, 0.6667, 0.3805], ["Si", 0.8333, 0.1667, 0.3805], ["C", 0.1667, 0.6667, 0.3667], ["C", 0.3333, 0.0, 0.3667], ["C", 0.1667, 0.1667, 0.3667], ["C", 0.3333, 0.5, 0.3667], ["C", 0.5, 0.8333, 0.3667], ["C", 0.5, 0.3333, 0.3667], ["C", 0.6667, 0.6667, 0.3667], ["C", 0.8333, 0.0, 0.3667], ["C", 0.6667, 0.1667, 0.3667], ["C", 0.8333, 0.5, 0.3667], ["C", 0.0, 0.8333, 0.3667], ["C", 0.0, 0.3333, 0.3667], ["H", 0.1667, 0.6667, 0.3432], ["H", 0.3333, 0.0, 0.3432], ["H", 0.1667, 0.1667, 0.3432], ["H", 0.3333, 0.5, 0.3432], ["H", 0.5, 0.8333, 0.3432], ["H", 0.5, 0.3333, 0.3432], ["H", 0.6667, 0.6667, 0.3432], ["H", 0.8333, 0.0, 0.3432], ["H", 0.6667, 0.1667, 0.3432], ["H", 0.8333, 0.5, 0.3432], ["H", 0.0, 0.8333, 0.3432], ["H", 0.0, 0.3333, 0.3432], ["Si", 0.9957, 0.4955, 0.0003], ["Si", 0.1686, 0.8371, 0.0], ["Si", 0.9978, 0.0032, 0.0011], ["Si", 0.1649, 0.335, 0.0009], ["Si", 0.3272, 0.6583, 0.9993], ["Si", 0.3306, 0.1678, 0.0003], ["Si", 0.5009, 0.4948, 0.9992], ["Si", 0.668, 0.831, 0.9997], ["Si", 0.4952, 1.0, 0.9999], ["Si", 0.6689, 0.3268, 0.0004], ["Si", 0.8392, 0.667, 0.999], ["Si", 0.8254, 0.156, 0.0001], ["C", 0.1644, 0.666, 0.0129], ["C", 0.3314, 0.0008, 0.0141], ["C", 0.1659, 0.1688, 0.0141], ["C", 0.3348, 0.4984, 0.0141], ["C", 0.4956, 0.8297, 0.0114], ["C", 0.5013, 0.3294, 0.0135], ["C", 0.6678, 0.663, 0.0124], ["C", 0.8316, 0.9969, 0.0153], ["C", 0.6634, 0.1608, 0.0148], ["C", 0.8312, 0.498, 0.0139], ["C", 0.0012, 0.8356, 0.0135], ["C", 0.9951, 0.3282, 0.0136], ["Si", 0.1662, 0.6667, 0.0549], ["Si", 0.3331, 0.0003, 0.0554], ["Si", 0.1666, 0.1674, 0.0554], ["Si", 0.3339, 0.4999, 0.0552], ["Si", 0.4989, 0.8325, 0.0544], ["Si", 0.5004, 0.3324, 0.0551], ["Si", 0.667, 0.6656, 0.0545], ["Si", 0.8331, 0.9997, 0.0557], ["Si", 0.666, 0.1655, 0.0556], ["Si", 0.8325, 0.4996, 0.0552], ["Si", 0.9999, 0.8336, 0.0551], ["Si", 0.9985, 0.3317, 0.0551], ["C", 0.1667, 0.5, 0.069], ["C", 0.3333, 0.8333, 0.069], ["C", 0.1667, 1.0, 0.069], ["C", 0.3333, 0.3333, 0.069], ["C", 0.5, 0.6667, 0.069], ["C", 0.5, 0.1667, 0.069], ["C", 0.6667, 0.5, 0.069], ["C", 0.8333, 0.8333, 0.069], ["C", 0.6667, 1.0, 0.069], ["C", 0.8333, 0.3333, 0.069], ["C", 0.0, 0.6667, 0.069], ["C", 0.0, 0.1667, 0.069], ["Si", 0.1667, 0.5, 0.1106], ["Si", 0.3333, 0.8333, 0.1106], ["Si", 0.1667, 1.0, 0.1106], ["Si", 0.3333, 0.3333, 0.1106], ["Si", 0.5, 0.6667, 0.1106], ["Si", 0.5, 0.1667, 0.1106], ["Si", 0.6667, 0.5, 0.1106], ["Si", 0.8333, 0.8333, 0.1106], ["Si", 0.6667, 1.0, 0.1106], ["Si", 0.8333, 0.3333, 0.1106], ["Si", 0.0, 0.6667, 0.1106], ["Si", 0.0, 0.1667, 0.1106], ["C", 0.1667, 0.6667, 0.1244], ["C", 0.3333, 0.0, 0.1244], ["C", 0.1667, 0.1667, 0.1244], ["C", 0.3333, 0.5, 0.1244], ["C", 0.5, 0.8333, 0.1244], ["C", 0.5, 0.3333, 0.1244], ["C", 0.6667, 0.6667, 0.1244], ["C", 0.8333, 0.0, 0.1244], ["C", 0.6667, 0.1667, 0.1244], ["C", 0.8333, 0.5, 0.1244], ["C", 0.0, 0.8333, 0.1244], ["C", 0.0, 0.3333, 0.1244], ["Si", 0.1667, 0.6667, 0.1658], ["Si", 0.3333, 0.0, 0.1658], ["Si", 0.1667, 0.1667, 0.1658], ["Si", 0.3333, 0.5, 0.1658], ["Si", 0.5, 0.8333, 0.1658], ["Si", 0.5, 0.3333, 0.1658], ["Si", 0.6667, 0.6667, 0.1658], ["Si", 0.8333, 0.0, 0.1658], ["Si", 0.6667, 0.1667, 0.1658], ["Si", 0.8333, 0.5, 0.1658], ["Si", 0.0, 0.8333, 0.1658], ["Si", 0.0, 0.3333, 0.1658], ["C", 1.0, 0.5, 0.1795], ["C", 0.1667, 0.8333, 0.1795], ["C", 0.0, 0.0, 0.1795], ["C", 0.1667, 0.3333, 0.1795], ["C", 0.3333, 0.6667, 0.1795], ["C", 0.3333, 0.1667, 0.1795], ["C", 0.5, 0.5, 0.1795], ["C", 0.6667, 0.8333, 0.1795], ["C", 0.5, 1.0, 0.1795], ["C", 0.6667, 0.3333, 0.1795], ["C", 0.8333, 0.6667, 0.1795], ["C", 0.8333, 0.1667, 0.1795], ["Si", 1.0, 0.5, 0.2211], ["Si", 0.1667, 0.8333, 0.2211], ["Si", 0.0, 0.0, 0.2211], ["Si", 0.1667, 0.3333, 0.2211], ["Si", 0.3333, 0.6667, 0.2211], ["Si", 0.3333, 0.1667, 0.2211], ["Si", 0.5, 0.5, 0.2211], ["Si", 0.6667, 0.8333, 0.2211], ["Si", 0.5, 1.0, 0.2211], ["Si", 0.6667, 0.3333, 0.2211], ["Si", 0.8333, 0.6667, 0.2211], ["Si", 0.8333, 0.1667, 0.2211], ["C", 0.1667, 0.6667, 0.235], ["C", 0.3333, 0.0, 0.235], ["C", 0.1667, 0.1667, 0.235], ["C", 0.3333, 0.5, 0.235], ["C", 0.5, 0.8333, 0.235], ["C", 0.5, 0.3333, 0.235], ["C", 0.6667, 0.6667, 0.235], ["C", 0.8333, 0.0, 0.235], ["C", 0.6667, 0.1667, 0.235], ["C", 0.8333, 0.5, 0.235], ["C", 0.0, 0.8333, 0.235], ["C", 0.0, 0.3333, 0.235], ["H", 0.1667, 0.6667, 0.2584], ["H", 0.3333, 0.0, 0.2584], ["H", 0.1667, 0.1667, 0.2584], ["H", 0.3333, 0.5, 0.2584], ["H", 0.5, 0.8333, 0.2584], ["H", 0.5, 0.3333, 0.2584], ["H", 0.6667, 0.6667, 0.2584], ["H", 0.8333, 0.0, 0.2584], ["H", 0.6667, 0.1667, 0.2584], ["H", 0.8333, 0.5, 0.2584], ["H", 0.0, 0.8333, 0.2584], ["H", 0.0, 0.3333, 0.2584], ["Be", 0.4161, 0.6561, 0.7418], ["Be", 0.6546, 0.1331, 0.9513], ["O", 0.5366, 0.075, 0.7109], ["Be", 0.1716, 0.0619, 0.8377], ["O", 0.7214, 0.0989, 0.6786], ["O", 0.5274, 0.8633, 0.6848], ["N", 0.3206, 0.1697, 0.9615], ["O", 0.0887, 0.1309, 0.823], ["Be", 0.2089, 0.9878, 0.7805], ["O", 0.011, 0.1559, 0.6844], ["Be", 0.8227, 0.9733, 0.9501], ["B", 0.023, 0.6897, 0.8925], ["Be", 0.1462, 0.263, 0.6691], ["O", 0.8808, 0.675, 0.9635], ["O", 0.4175, 0.2067, 0.7088], ["O", 0.8282, 0.894, 0.9194], ["N", 0.3264, 0.9546, 0.7656], ["O", 0.3106, 0.5262, 0.7595], ["O", 0.826, 0.4696, 0.9188], ["N", 0.5437, 0.667, 0.7203], ["B", 0.6907, 0.7611, 0.9183], ["B", 0.6819, 0.6723, 0.8205], ["Be", 0.4347, 0.4131, 0.8172], ["B", 0.5933, 0.2851, 0.811], ["O", 0.3167, 0.8504, 0.8379], ["O", 0.6931, 0.3095, 0.9645], ["O", 0.3182, 0.3405, 0.7905], ["N", 0.6719, 0.6189, 0.9209], ["B", 0.6144, 0.0093, 0.6994], ["B", 0.9441, 0.0255, 0.6968], ["O", 0.6336, 0.984, 0.8355], ["Be", 0.622, 0.8223, 0.7054], ["B", 0.4124, 0.3136, 0.9489], ["O", 0.3413, 0.691, 0.6392], ["Be", 0.2656, 0.2835, 0.8657], ["O", 0.8494, 0.9711, 0.8394], ["Be", 0.5902, 0.9505, 0.7516], ["Be", 0.1561, 0.1938, 0.791], ["Be", 0.9777, 0.9124, 0.9111], ["Be", 0.0334, 0.7734, 0.9473], ["N", 0.9716, 0.5731, 0.7304], ["Be", 0.3431, 0.0251, 0.9483], ["Be", 0.1795, 0.6825, 0.6514], ["Be", 0.3659, 0.3357, 0.6498], ["Be", 0.4768, 0.7673, 0.8901], ["O", 0.8001, 0.6545, 0.6373], ["O", 0.9984, 0.0253, 0.965], ["Be", 0.649, 0.4831, 0.7776], ["Be", 0.4794, 0.8338, 0.6532], ["B", 0.5841, 0.58, 0.7317], ["Be", 0.298, 0.7754, 0.8689], ["Be", 0.7149, 0.1162, 0.8086], ["B", 0.4281, 0.1789, 0.8535], ["O", 0.1814, 0.8637, 0.9633], ["O", 0.1073, 0.6175, 0.6849], ["O", 0.1644, 0.7117, 0.8908], ["O", 0.6805, 0.4657, 0.678], ["B", 0.9393, 0.0923, 0.8233], ["O", 0.6927, 0.8429, 0.9653], ["O", 0.9278, 0.5764, 0.8737], ["B", 0.6748, 0.2388, 0.8563], ["B", 0.2012, 0.4863, 0.9514], ["O", 0.8233, 0.7177, 0.8229], ["O", 0.6077, 0.3258, 0.784], ["O", 0.9864, 0.4849, 0.9648], ["O", 0.3359, 0.003, 0.6786], ["O", 0.2154, 0.2093, 0.7281], ["O", 0.5782, 0.7775, 0.9111], ["O", 0.1879, 0.3324, 0.6383], ["O", 0.6795, 0.9689, 0.724], ["N", 0.1307, 0.0615, 0.9122], ["O", 0.3038, 0.3164, 0.6823], ["B", 0.8215, 0.9111, 0.6518], ["N", 0.8891, 0.1699, 0.8069], ["B", 0.4332, 0.0952, 0.6989], ["O", 0.5042, 0.4893, 0.6378], ["O", 0.823, 0.907, 0.6823], ["O", 0.6226, 0.7548, 0.8318], ["O", 0.854, 0.2024, 0.6363], ["O", 0.4885, 0.0262, 0.9637], ["B", 0.314, 0.2437, 0.706], ["O", 0.4684, 0.9768, 0.6382], ["O", 0.2133, 0.7776, 0.7253], ["O", 0.8393, 0.5862, 0.7769], ["B", 0.7822, 0.2128, 0.9022], ["N", 0.5993, 0.0491, 0.7805], ["O", 0.451, 0.8926, 0.8825], ["O", 0.9094, 0.2301, 0.9107], ["N", 0.0266, 0.4435, 0.8028], ["O", 0.9505, 0.9736, 0.637], ["O", 0.3448, 0.1927, 0.6362], ["Be", 0.0701, 0.32, 0.9046], ["O", 0.696, 0.2629, 0.8257], ["B", 0.0971, 0.6554, 0.7139], ["O", 0.1014, 0.2976, 0.776], ["O", 0.121, 0.0562, 0.7687], ["Be", 0.1452, 0.0966, 0.9462], ["B", 0.0661, 0.574, 0.8087], ["Be", 0.9808, 0.4939, 0.6681], ["B", 0.1054, 0.0851, 0.7394], ["B", 0.4662, 0.0183, 0.776], ["O", 0.5891, 0.5447, 0.8055], ["Be", 0.295, 0.4827, 0.8653], ["O", 0.3293, 0.6335, 0.8767], ["N", 0.5262, 0.136, 0.8641], ["Be", 0.4903, 0.967, 0.8507], ["N", 0.9807, 0.7571, 0.9132], ["N", 0.4876, 0.4582, 0.9623], ["O", 0.1667, 0.3557, 0.9645], ["Be", 0.21, 0.6013, 0.9007], ["B", 0.2552, 0.0778, 0.8984], ["O", 0.1702, 0.339, 0.879], ["N", 0.7849, 0.307, 0.8776], ["N", 0.2865, 0.1359, 0.8662], ["Be", 0.6594, 0.5512, 0.6531], ["O", 0.7907, 0.1197, 0.9646], ["Be", 0.8407, 0.418, 0.9496], ["B", 0.2553, 0.4054, 0.7742], ["Be", 0.915, 0.6775, 0.8057], ["O", 0.3691, 0.4214, 0.8469], ["O", 0.4593, 0.3551, 0.9198], ["O", 0.0369, 0.5327, 0.6367], ["O", 0.1593, 0.4776, 0.9223], ["O", 0.2934, 0.6204, 0.9635], ["B", 0.8007, 0.2113, 0.6627], ["B", 0.2024, 0.8389, 0.8219], ["B", 0.7013, 0.9019, 0.8363], ["O", 0.3541, 0.0444, 0.9125], ["O", 0.6858, 0.8533, 0.6374], ["B", 0.9047, 0.5768, 0.7534], ["O", 0.6125, 0.4945, 0.7449], ["B", 0.5508, 0.4983, 0.9325], ["O", 0.83, 0.3534, 0.6733], ["B", 0.3269, 0.9478, 0.6518], ["B", 0.7161, 0.3817, 0.6637], ["Be", 0.4961, 0.0534, 0.8976], ["O", 0.4261, 0.807, 0.748], ["B", 0.9984, 0.3055, 0.7953], ["O", 0.9845, 0.993, 0.7237], ["B", 0.8444, 0.452, 0.8892], ["Be", 0.8225, 0.625, 0.9269], ["N", 0.0814, 0.7089, 0.8121], ["O", 0.1994, 0.9674, 0.8152], ["B", 0.3156, 0.8404, 0.7461], ["N", 0.1967, 0.8385, 0.6393], ["O", 0.6501, 0.1238, 0.916], ["O", 0.6615, 0.3202, 0.6369], ["O", 0.4716, 0.2663, 0.8278]]}, "definitions": "The barrier for holes is the channel's valence edge less the insulator's, and that for electrons is the insulator's conduction edge less the channel's. By our own rule, the glass's valence edge passes over one filled level for every 20 anions, which in oxides usually puts it 0.2 to 0.7 eV under the highest, and with nitrogen can put it further. Its conduction edge passes over up to as many empty levels that are spread over fewer than ten atoms.", "run_times": ["r²SCAN and HSE06 on the channel's crystal (8 atoms): 8 s on 16 vCPUs (Intel Xeon).", "melt, quench and vibrations of the glass with PET-MAD, 6 runs (145 atoms): 2,279 to 2,402 s each on 4 vCPUs (AMD EPYC, Intel Xeon).", "r²SCAN relaxation of the glass in the DFT code, 6 runs (145 atoms): 237 to 448 s each on 16 vCPUs (Intel Xeon).", "levels of the glass in the DFT code, once with HSE06 and twice with dielectric-dependent PBE0, 6 runs (145 atoms): 210 to 900 s each on 16 vCPUs (Intel Xeon).", "melt and quench of the insulator on the channel with PET-MAD, 10 runs (316 atoms): 1,081 to 1,471 s each on 16 vCPUs (AMD EPYC, Intel Xeon).", "r²SCAN relaxation of the stack in the DFT code, 10 runs (412 atoms): 221 to 407 s each on 16 vCPUs (Intel Xeon)."]}